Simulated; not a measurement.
{"subject": "Si₃Ge with C on 1.56% of the Ge sites (1.9×10²⁰ cm⁻³)", "series": ["Dopants on 1.56% of the Ge sites of Si₃Ge (1.9×10²⁰ cm⁻³)", "C on Ge in Si₃Ge"], "host": {"name": "Si₃Ge", "space_group": "P-4m2", "conventional_vectors_ang": {"a": [0.0, -3.886, 0.0], "b": [3.886, 0.0, 0.0], "c": [0.0, 0.0, 5.493]}, "about": "Its lattice was relaxed beforehand in our DFT code, with r²SCAN. It's an ordered model of an alloy whose real crystals are usually disordered.", "conduction_edge_at": "M", "valence_edge_at": "Γ"}, "cell": {"about": "One neutral dopant in a periodic cell with the undoped lattice, so the dopants form an ordered array, all of them substitutional, with no pairs, clusters or compensating defects. It doesn't show whether so much can be dissolved, or how much of it would be active in a real sample. In particular, one neutral dopant can't form a negative DX centre by taking another's electron.", "formula": "Ge63Si192C", "nearest_dopants_apart_ang": 19.0, "vectors_ang": [[0.0, 15.542, 10.985], [15.542, 0.0, -10.985], [0.0, 15.542, -10.985]]}, "structure": {"method": "r²SCAN in VASP 6.6.1 (our patched build), on a k-mesh of 3×3×3, through Γ, with our own optimiser. PBEsol first relaxed 6 starts with no symmetry in a cell of 64 atoms: the dopant on its site, with its neighbours moved out or in, with a bond broken in either of two ways, and shaken. r²SCAN then relaxed the lowest few there, each with the symmetry that it nearly had, and the best once more with no symmetry and a bond stretched. The lowest, and up to three others that might be lower at this concentration, were then relaxed in this cell. A form with less symmetry is taken only if it's lower by about 0.03 eV. In r²SCAN, a dopant whose valence differs from the replaced atom's began with a moment, and unless one is given lost it, or was lower without it. A hybrid's own relaxation, which wasn't run, might trap a carrier that this leaves free.", "site": "Ge site, beside 4 Si", "point_group": "-42m", "keeps_the_site's_symmetry": true, "dopant's_move_ang": 0.0, "bonds_ang": ["Si 2.017", "Si 2.017", "Si 2.017", "Si 2.017"], "the_replaced_atom's_bonds_ang": ["Si 2.396", "Si 2.396", "Si 2.396", "Si 2.396"], "atoms_near_the_dopant_ang": ["C 0.000 0.000 0.000", "Si 0.000 1.636 1.180", "Si -1.636 0.000 -1.180", "Si 1.636 0.000 -1.180", "Si 0.000 -1.636 1.180", "Si 1.894 1.878 2.662", "Si -1.878 -1.894 -2.662", "Si 1.878 -1.894 -2.662", "Si -1.878 1.894 -2.662", "Si 1.878 1.894 -2.662", "Si -1.894 -1.878 2.662", "Si 1.894 -1.878 2.662", "Si -1.894 1.878 2.662", "Ge 0.000 3.775 -0.004", "Ge 3.775 0.000 0.004", "Ge 0.000 -3.775 -0.004", "Ge -3.775 0.000 0.004"]}, "lattice_strain": {"method": "r²SCAN in VASP 6.6.1 (our patched build): the doped cell's stress, less the undoped cell's and corrected for the plane waves' cutoff and the forces left on its atoms, over the host's stiffness. This is the strain that would free the cell, to first order, averaged over the dopant's orientations. It includes the free carriers' own effect. The bands below are at the undoped lattice, and the gap's further change is the undoped host's under this strain, in r²SCAN.", "known_error": "Against measured lattices, for 17 dopants in Si, Ge, diamond, GaAs, GaSb and two oxides, the median error in the strain over the dopants' density was 0.25 Å³, or 9%, with every sign right, which passed our check. In those oxides, Nb's in SrTiO₃ was 1% too large, and Sn's in In₂O₃ 37% too small. It has no layered host.", "mean_linear_strain_percent": -0.177, "by_axis_percent": {"across c": -0.173, "along c": -0.184}, "linear_strain_over_the_dopants'_density_ang3": -9.38, "gap's_further_change_eV": -0.01}, "bands": {"method": "Each method is a self-consistent run in VASP 6.6.1 (our patched build) on the structure above, with a Gaussian smearing of 0.08 eV and no spin–orbit coupling. Our own script unfolds its orbitals by projecting them on the host's Bloch states. A doped cell's band edge is where most of the weight of the host's edge state has gone, so the dopant's own states may lie in the gap beyond it. Where the dopant splits degenerate states, an edge or valley is the mean of those that fold onto one k-point of the cell. Changes are from the same cell with no dopant, and an edge's own shift is against the mean potential at the cores of the host's atoms beyond the dopant's neighbours. A share on an atom is that of the weight within all the atoms' spheres. Carriers count as free where over half of their orbital (or 35%, if that gives a whole number of them) lies on the host's few states nearest the edge, or nearly all on its nearest dozen, and the edge itself holds some. Two filled orbitals that share one such state evenly count as one. The plane waves reach 430 eV, with the PAW files C_GW, Ge_GW and Si_GW. The array folds host states near the conduction edge onto each other, and the dopant's self-consistent potential mixes them. The scattering potential is the root-mean-square matrix element between those that first become nearly level, about 0.20 eV from the edge and 0.40 Å⁻¹ apart, times the cell's volume. Where a second band is nearly level at the same wavevector, the mean includes the element with it too, which may be zero by symmetry. In the Born approximation the rate of scattering between them goes as its square. It isn't a mobility, and says nothing of scattering between other states. It's left out where the dopant mixes them strongly with further levels.", "known_error": "For 11 isovalent dopants in tetrahedral hosts and In₂O₃, HSE06's change of gap, with the lattice free, always had the measured sign, and a median error of 0.02 eV, or 18% (15 to 34% in the meta-GGAs). It missed our check on the differences between one host's dopants. In our tests on F in ZnO and Al in Si, a cutoff of 620 eV with finer grids moved the meta-GGAs' change of gap, Fermi level and mass by at most 1%. For Al in 54 atoms of Si, a finer k-mesh moved HSE06's by 3%, 1% and under 1%. The array's shape matters. For 147 dopants in two shapes of cell, scaled to one concentration, r²SCAN's change of gap differed by a median of 0.012 eV (28% of it), and for one in ten by over 0.04 eV, or more than its own size.", "r²SCAN, a meta-GGA": {"k_mesh": "3×3×3, through Γ", "spin": "It was run without spin.", "outcome": "It gives no free carriers.", "undoped_gap_eV": 0.553, "gap_change_eV": 0.005, "conduction_edge": {"shift_eV": 0.001, "weight_kept_percent": 98, "on_the_dopant_percent": 0.6}, "valence_edge": {"shift_eV": -0.004, "weight_kept_percent": 98, "on_the_dopant_percent": 0.3}, "gap_between_the_cell's_filled_and_empty_bands_at_the_k_points_run_eV": 0.558, "next_valleys": [{"band": "conduction", "at": "0.33 of the way from Γ to Z", "from_the_edge_when_undoped_eV": 0.189, "change_eV": -0.006}], "conduction_band_at_the_level_that_one_electron_for_each_dopant_would_reach": {"slope_over_the_undoped_band's": 0.99, "at_each_pair_of_k_points": [0.98, 0.99, 0.99, 0.99], "with_only_the_seven_nearest_put_down_to_the_array": 0.99, "with_the_array's_own_slowing": 0.98, "weight_kept_percent": 98, "on_the_dopant_percent": 0.5, "mostly_in_its_shell": "s", "on_the_replaced_atom_when_undoped_percent": 0.6}, "scattering_potential_for_electrons_eV_ang3": 14.0}, "TASK, a meta-GGA made for band gaps": {"k_mesh": "3×3×3, through Γ", "spin": "It was run without spin.", "outcome": "It gives no free carriers.", "undoped_gap_eV": 0.756, "gap_change_eV": 0.006, "conduction_edge": {"shift_eV": 0.001, "weight_kept_percent": 98, "on_the_dopant_percent": 0.6}, "valence_edge": {"shift_eV": -0.005, "weight_kept_percent": 98, "on_the_dopant_percent": 0.3}, "gap_between_the_cell's_filled_and_empty_bands_at_the_k_points_run_eV": 0.762, "next_valleys": [{"band": "conduction", "at": "0.33 of the way from Γ to Z", "from_the_edge_when_undoped_eV": 0.254, "change_eV": -0.009}], "conduction_band_at_the_level_that_one_electron_for_each_dopant_would_reach": {"slope_over_the_undoped_band's": 0.99, "at_each_pair_of_k_points": [0.98, 0.99, 0.99, 0.99], "with_only_the_seven_nearest_put_down_to_the_array": 0.99, "with_the_array's_own_slowing": 0.98, "weight_kept_percent": 97, "on_the_dopant_percent": 0.6, "mostly_in_its_shell": "s", "on_the_replaced_atom_when_undoped_percent": 0.6}, "scattering_potential_for_electrons_eV_ang3": 20.0}, "LAK, a meta-GGA made for gaps and bonding": {"k_mesh": "3×3×3, through Γ", "spin": "It was run without spin.", "outcome": "It gives no free carriers.", "undoped_gap_eV": 0.929, "gap_change_eV": 0.003, "conduction_edge": {"shift_eV": 0.0, "weight_kept_percent": 98, "on_the_dopant_percent": 0.6}, "valence_edge": {"shift_eV": -0.003, "weight_kept_percent": 98, "on_the_dopant_percent": 0.3}, "gap_between_the_cell's_filled_and_empty_bands_at_the_k_points_run_eV": 0.932, "next_valleys": [{"band": "conduction", "at": "0.33 of the way from Γ to Z", "from_the_edge_when_undoped_eV": 0.156, "change_eV": -0.003}], "conduction_band_at_the_level_that_one_electron_for_each_dopant_would_reach": {"slope_over_the_undoped_band's": 0.99, "at_each_pair_of_k_points": [0.98, 0.99, 0.99, 0.99], "with_only_the_seven_nearest_put_down_to_the_array": 0.98, "with_the_array's_own_slowing": 0.98, "weight_kept_percent": 98, "on_the_dopant_percent": 0.6, "mostly_in_its_shell": "s", "on_the_replaced_atom_when_undoped_percent": 0.6}, "scattering_potential_for_electrons_eV_ang3": 14.0}, "no_result": {"HSE06": "It wasn't run in this cell."}, "agreement": "The methods agree on the number of free carriers. At the undoped lattice the gap changes by no more than 0.01 eV in r²SCAN, TASK and LAK."}, "run_times": ["PBEsol relaxation of a doped cell in VASP, 6 runs (64 atoms): 317 to 655 s each on 8 vCPUs (AMD EPYC, Intel Xeon).", "r²SCAN relaxation of a doped cell in VASP (64 atoms): 854 s on 16 vCPUs (AMD EPYC).", "r²SCAN relaxation of a doped cell in VASP, 2 runs (64 to 256 atoms): 1,621 to 9,698 s each on 32 vCPUs (AMD EPYC).", "r²SCAN bands of the doped cell in VASP (256 atoms): 11,853 s on 32 vCPUs (AMD EPYC).", "r²SCAN bands of the undoped cell in VASP (256 atoms): 7,905 s on 32 vCPUs (AMD EPYC).", "TASK bands of the doped cell in VASP (256 atoms): 7,576 s on 32 vCPUs (Intel Xeon).", "TASK bands of the undoped cell in VASP (256 atoms): 5,262 s on 32 vCPUs (AMD EPYC).", "LAK bands of the doped cell in VASP (256 atoms): 8,808 s on 32 vCPUs (AMD EPYC).", "LAK bands of the undoped cell in VASP (256 atoms): 7,654 s on 32 vCPUs (Intel Xeon).", "r²SCAN stress of the doped cell in VASP (256 atoms): 22,993 s on 32 vCPUs (Intel Xeon).", "r²SCAN stress of the undoped cell in VASP (256 atoms): 17,857 s on 32 vCPUs (AMD EPYC)."]}